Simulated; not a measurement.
{"formula": "Ca2GaSi", "space_group": "P2_1/m", "property": "relaxed structure and formation energy", "method": {"name": "r²SCAN", "program": "dft", "known_error": "On alloys and other crystals with few anions or none in our tests, it missed measured formation enthalpies by 0.05 eV per atom and volumes by 1.5% on average. Its competing phases and elements may have used any of our builds. Put on one zero, their energies agreed within 0.13 meV per atom in nine of ten, but about one magnetic run in fifty ended in another state."}, "notes": ["A learned potential took the relaxation's first steps, and DFT finished it. No distortion of lower symmetry was looked for, except any that an order of spins or orbitals brings, so the crystal may be unstable against one.", "The hull is built from a list of measured and predicted phases of these elements, in the same method. Most of those were relaxed by a learned potential and then loosely by DFT, which in a few left the potential's cell as it was.", "The states at the Fermi level are averaged over about 0.1 eV.", "A label such as Ca1 counts that element's sites, in the structure's order.", "The formation energy is relative to fcc Ca, α-Ga and diamond Si."], "structure": {"cell": {"a": 5.931, "b": 4.076, "c": 8.663, "beta": 107.2}, "sites": [["Ca", "2e", 0.2065, 0.25, 0.4276], ["Ca", "2e", 0.7144, 0.25, 0.9317], ["Ga", "2e", 0.6447, 0.25, 0.2836], ["Si", "2e", 0.1534, 0.25, 0.7834]], "relaxed_in": "r²SCAN", "before_relaxation": {"source": "a calculated one from the Alexandria database", "space_group": "P2_1/m", "cell": {"a": 5.947, "b": 4.098, "c": 8.684, "beta": 107.29}, "sites": [["Ca", "2e", 0.2051, 0.25, 0.4265], ["Ca", "2e", 0.7161, 0.25, 0.9331], ["Ga", "2e", 0.6426, 0.25, 0.2847], ["Si", "2e", 0.153, 0.25, 0.7838]]}}, "values": {"formation_energy_eV_per_atom": -0.593, "energy_above_hull_meV_per_atom": 11, "cohesive_energy_eV_per_atom": 3.51, "band_gap_eV": 0.0, "states_at_fermi_level_per_eV_per_atom": 0.37, "unenhanced_sommerfeld_coefficient_mJ_per_K2_per_mol_of_atoms": 0.87, "density_g_per_cm3": 2.95, "volume_Å3_per_atom": 25.01, "magnetic_order": "none", "dimensions_of_bonding": 3, "is_polar": false, "nearest_neighbours_Å": {"Ga–Si": 2.52, "Ca–Si": 3.12}, "neighbours": {"Ca1": "3 Si (2 at 3.12 and 1 at 3.19 Å), 4 Ga (2 at 3.14, 1 at 3.19 and 1 at 3.20 Å) and 6 Ca (2 at 3.68, 2 at 3.86 and 2 at 3.91 Å)", "Ca2": "4 Si (2 at 3.12, 1 at 3.19 and 1 at 3.23 Å), 3 Ga (2 at 3.13 and 1 at 3.20 Å) and 6 Ca (2 at 3.72, 2 at 3.83 and 2 at 3.86 Å)", "Ga": "2 Si at 2.52 Å (108° apart) and 7 Ca at 3.13 to 3.20 Å", "Si": "2 Ga at 2.52 Å (108° apart) and 7 Ca (4 at 3.12, 2 at 3.19 and 1 at 3.23 Å)"}, "lowest_mixture_of_other_formulas": [{"formula": "Ca4GaSi3", "space_group": "Pmm2", "share_of_atoms": 0.462, "formation_energy_eV_per_atom": -0.609, "structure_is_from": "the Materials Project"}, {"formula": "Ca3Ga5", "space_group": "Cmcm", "share_of_atoms": 0.308, "formation_energy_eV_per_atom": -0.588, "structure_is_from": "the Materials Project"}, {"formula": "Ca2Si", "space_group": "Pnma", "share_of_atoms": 0.231, "formation_energy_eV_per_atom": -0.544, "structure_is_from": "the Materials Project"}], "energy_above_that_mixture_meV_per_atom": -6}, "notes_on_the_results": {"notes": ["The crystal lies 11 meV per atom above another structure of this formula, one from the Materials Project in space group Amm2. That structure has a formation energy of −0.604 eV per atom and 25.0 Å³ per atom, and is listed with 4 atoms in its primitive cell. On its own mesh of k-points, that structure's gap is zero in r²SCAN.", "No moments survive from a start with parallel spins."]}, "run_times": {"relaxation_and_ground_state": ["The learned potential PET-MAD, first guess at the structure, which DFT may not use (8 atoms): 11 s on 4 vCPUs (AMD EPYC).", "r²SCAN single point, 3 runs (8 atoms): from 10 s (168 k-points, light settings) to 18 s (168 k-points, spin-polarised, light settings) on 4 vCPUs (AMD EPYC), summing to 42 s.", "r²SCAN single point (8 atoms, 420 k-points): 10 s on 16 vCPUs (AMD EPYC).", "r²SCAN relaxation (8 atoms, 200 k-points, 6 steps): 18 s on 16 vCPUs (AMD EPYC).", "r²SCAN single point with band energies (8 atoms, 240 k-points, bands at 317 k-points): 11 s on 16 vCPUs (AMD EPYC).", "Together these used 14 vCPU-minutes."]}}